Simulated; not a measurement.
{"formula": "Sr2Ni3CuGe2", "space_group": "P3m1", "property": "electric field gradients and quadrupole couplings", "method": {"name": "r²SCAN", "program": "our DFT code", "known_error": "In our tests on 74 crystals, 83 quadrupole couplings of various elements lay typically 10% from the measured ones, and within 25% four times in five, though small ones can be far off."}, "notes": ["The gradients are for atoms at rest. Vzz is the tensor's principal value of largest size. A coupling is the size of eQVzz/h, for the isotope's tabulated quadrupole moment Q (Stone, IAEA, INDC(NDS)-0833, 2021). A site's number counts its element's sites in the structure's order."], "caution": "Some of these results are doubtful; see the notes after them.", "structure": {"cell": {"a": 4.122, "c": 10.508}, "sites": [["Sr", "1a", 0, 0, 0], ["Sr", "1b", "1/3", "2/3", 0.4934], ["Ni", "1a", 0, 0, 0.2771], ["Ni", "1a", 0, 0, 0.7168], ["Ni", "1b", "1/3", "2/3", 0.2113], ["Cu", "1b", "1/3", "2/3", 0.7833], ["Ge", "1c", "2/3", "1/3", 0.2447], ["Ge", "1c", "2/3", "1/3", 0.7317]], "relaxed_in": "r²SCAN", "starting_structure": "a calculated one from the Open Quantum Materials Database"}, "values": {"sites": {"Sr1": {"Vzz_1e21_V_per_m2": -9.33, "asymmetry": 0.0, "isotope": "87Sr", "quadrupole_coupling_size_MHz": 68.8, "highest_NQR_line_MHz": 11.5}, "Sr2": {"Vzz_1e21_V_per_m2": -7.72, "asymmetry": 0.0, "isotope": "87Sr", "quadrupole_coupling_size_MHz": 56.9, "highest_NQR_line_MHz": 9.49}, "Ni1": {"Vzz_1e21_V_per_m2": 3.95, "asymmetry": 0.0, "isotope": "61Ni", "quadrupole_coupling_size_MHz": 15.5, "highest_NQR_line_MHz": 7.73}, "Ni2": {"Vzz_1e21_V_per_m2": 3.73, "asymmetry": 0.0, "isotope": "61Ni", "quadrupole_coupling_size_MHz": 14.6, "highest_NQR_line_MHz": 7.3}, "Ni3": {"Vzz_1e21_V_per_m2": 3.93, "asymmetry": 0.0, "isotope": "61Ni", "quadrupole_coupling_size_MHz": 15.4, "highest_NQR_line_MHz": 7.7}, "Cu": {"Vzz_1e21_V_per_m2": 7.04, "asymmetry": 0.0, "Vzz_axis": "along c", "isotope": "63Cu", "quadrupole_coupling_size_MHz": 37.5, "highest_NQR_line_MHz": 18.7}, "Ge1": {"Vzz_1e21_V_per_m2": 12.9, "asymmetry": 0.0, "isotope": "73Ge", "quadrupole_coupling_size_MHz": 61.3, "highest_NQR_line_MHz": 10.2}, "Ge2": {"Vzz_1e21_V_per_m2": 10.4, "asymmetry": 0.0, "isotope": "73Ge", "quadrupole_coupling_size_MHz": 49.1, "highest_NQR_line_MHz": 8.19}}}, "ground_state": {"method": "r²SCAN", "program": "our DFT code", "energy_above_hull_meV_per_atom": 32, "magnetic_order": "none"}, "notes_on_the_results": {"notes": ["By Löwdin's projections, Cu's d orbitals hold 9.73 electrons, and dxy + dx²−y² − (dxz + dyz)/2 − dz² is −0.06, with z along the axis of Vzz. These counts move charge from anions to cations, so they compare only between sites with like neighbours, and to about 0.03 electron. A positive imbalance makes Vzz more positive, but uneven p orbitals, which aren't counted, often outweigh it.", "The gradient at Ni1, Ni2 and Ni3 is less sure than the known error says. In our repeats of gradients over 0.3 × 10²¹ V/m² that passed our other checks, our DFT code's and VASP's sizes differed by over a quarter at 17 of 48 sites of Ni and 12 of 44 of Ir, against 4% of all others.", "At Sr1, Sr2, Ni1, Ni2, Ni3, Ge1 and Ge2, a coarser mesh of k-points may change the gradient by up to a quarter, or by 0.04 × 10²¹ V/m² where it is small."]}, "run_times": {"this_property": ["Our DFT code, r²SCAN single point with electric field gradients, 2 runs (8 atoms): 15 s (1,458 k-points) and 32 s (3,087 k-points) on 16 vCPUs (AMD EPYC).", "Our DFT code, r²SCAN single point (8 atoms, 576 k-points): 39 s on 4 vCPUs (AMD EPYC).", "Together these used 15 vCPU-minutes."]}}